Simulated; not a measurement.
{"material": "AlN with Zn on 25% of the cation sites and Mo on 8.33% of the cation sites, stress-free", "series": ["AlN with 3n Zn on cation sites and n Mo on cation sites, in a cell of 48 formula units, stress-free: the number n changes"], "method": "Plane-wave PAW DFT in our DFT code, with static nuclei, in a neutral periodic cell of 48 formula units, Al32Zn12Mo4N48. Structures were searched with the learned potential PET-MAD, which also proposed the steps, and relaxed on r²SCAN+rVV10's forces at the k-point (¼, ¼, ¼). Values in r²SCAN, PBEsol and LDA are each relaxed again in that functional, on its own lattice, and HSE06's are single points on the r²SCAN+rVV10 structures. Energies, gaps and charges are taken on four k-points that include Γ, after a search for lower electronic states, which also tries spin in the main method, and in the others if the gap is narrow. A gap is between the last filled and the first empty level there, a defect's included. The smooth cutoff is centred at 570 eV, or 510 eV in HSE06. The cell's size and c/a are free, and it keeps its hexagonal or cubic shape. The cations are in one fixed quasi-random arrangement. Coordinations are Hoppe's effective ones, with their weighted bond lengths. The layered structure is the wurtzite's own cell, relaxed with each column's mean buckling held at zero, so it needn't be a minimum. Rock salt and zinc blende have a quasi-random arrangement of their own. Two cells' levels are lined up by the mean electrostatic potential at their N atoms. There is no vibrational, surface or interface energy.", "known_errors": ["The checks against measurements give mean differences, for r²SCAN+rVV10 unless another method is named. Our marks were set beforehand. A value's is in brackets, and changes between compositions or stresses have to be within 50% of their size, with 80% going the right way.", "The lattice constant a, against AlScN and GaScN films: 0.8% off on 13 values (mark 1%); the changes are 31% off; 9 of 9 go the right way. This met our marks.", "The ratio c/a, against AlScN, AlBN, GaScN and ZnMgO films: 0.9% off on 20 values (mark 1.5%); the changes are 33% off; 12 of 12 go the right way. This met our marks.", "The HSE06 gap, against AlScN, AlBN, AlYN and ZnMgO films: 12% off on 13 values (mark 10%); the changes are 39% off; 7 of 8 go the right way. This missed our marks.", "The dopant's share past which rock salt is lower than wurtzite, against where it first appears in films: 33% off on 4 values (mark 25%). This missed our marks. It's 49% against 35 to 40% in AlScN, 37% against 58% in ZnMgO, and 19% against 30% in AlCrN.", "Other dopants weren't checked, nor the effects of vacancies or strain.", "VASP's r²SCAN+rVV10 differs by 1% on 7 energies (of 339 meV per formula unit on average).", "In undoped crystals, on 33 energies (of 350 meV per formula unit on average), the differences from the RPA are 3% for r²SCAN+rVV10, 5% for r²SCAN, 9% for PBEsol, 6% for LDA and 4% for HSE06.", "A doped cell's stress-free phases are searched twice, the second time harder. So a lower form may remain.", "Another quasi-random arrangement of the dopants changed 36 energies between phases by 5% on average, and 27 meV per formula unit at most."], "doubts": ["Some of these results are doubtful; see the notes after them."], "energy_over_the_wurtzite_phase_meV_per_formula_unit": {"layered hexagonal (held flat)": {"r²SCAN+rVV10": 198.1, "r²SCAN": 209.5, "PBEsol": 168.7, "LDA": 164.8, "HSE06": 208.5, "methods_agree_on_the_sign": "yes"}, "rock salt": {"r²SCAN+rVV10": 308.5, "r²SCAN": 355.1, "PBEsol": 241.0, "LDA": 229.3, "HSE06": 320.5, "methods_agree_on_the_sign": "yes"}, "zinc blende": {"r²SCAN+rVV10": -26.0, "r²SCAN": -25.0, "PBEsol": -27.3, "LDA": -29.1, "HSE06": -22.5, "methods_agree_on_the_sign": "yes"}}, "lowest_of_these": {"r²SCAN+rVV10": "zinc blende", "r²SCAN": "zinc blende", "PBEsol": "zinc blende", "LDA": "zinc blende", "HSE06": "zinc blende"}, "changes": {"from": "AlN, stress-free", "the layered hexagonal (held flat) phase's energy over the wurtzite phase's, in meV per formula unit": {"r²SCAN+rVV10": -19.3, "r²SCAN": -17.9, "PBEsol": -16.0, "LDA": -16.4, "HSE06": -7.4, "methods_agree_on_the_sign": "yes"}, "the rock salt phase's energy over the wurtzite phase's, in meV per formula unit": {"r²SCAN+rVV10": 7.6, "r²SCAN": 12.9, "PBEsol": 32.3, "LDA": 35.3, "HSE06": 30.1, "methods_agree_on_the_sign": "yes"}, "the zinc blende phase's energy over the wurtzite phase's, in meV per formula unit": {"r²SCAN+rVV10": -73.9, "r²SCAN": -73.3, "PBEsol": -71.8, "LDA": -74.2, "HSE06": -74.8, "methods_agree_on_the_sign": "yes"}, "the wurtzite phase's gap, in eV": {"r²SCAN+rVV10": -4.85, "r²SCAN": -4.84, "PBEsol": -4.1, "LDA": -4.42, "HSE06": -5.0, "methods_agree_on_the_sign": "yes"}, "the wurtzite phase's last filled and first empty levels, in eV": {"HSE06": [2.24, -2.76]}}, "phases": {"wurtzite": {"search": "PET-MAD relaxed 51 starts, of which 51 kept this phase, and r²SCAN+rVV10 refined 2.", "r²SCAN+rVV10": {"a_A": 3.169, "c_A": 5.074, "c_over_a": 1.601, "mean_u": 0.3791, "least_and_most_buckling_of_a_column_A": [0.46, 0.71], "volume_per_cation_site_A3": 22.07, "by_element": {"Al": {"coordination": 3.9, "bond_A": 1.886, "bader_charge_e": 2.5}, "Mo": {"coordination": 3.8, "bond_A": 1.867, "bader_charge_e": 2.24}, "Zn": {"coordination": 3.7, "bond_A": 2.006, "bader_charge_e": 1.11}, "N": {"coordination": 3.7, "bond_A": 1.908, "bader_charge_e": -2.13}}}, "r²SCAN": {"a_A": 3.175, "c_A": 5.084}, "PBEsol": {"a_A": 3.173, "c_A": 5.08}, "LDA": {"a_A": 3.145, "c_A": 5.036}, "gap_eV": {"r²SCAN+rVV10": 0.04, "r²SCAN": 0.06, "PBEsol": 0.01, "LDA": 0.0, "HSE06": 0.63}}, "layered hexagonal (held flat)": {"r²SCAN+rVV10": {"a_A": 3.334, "c_A": 4.316, "c_over_a": 1.294, "mean_u": 0.5, "least_and_most_buckling_of_a_column_A": [0.0, 0.0], "volume_per_cation_site_A3": 20.78, "by_element": {"Al": {"coordination": 4.3, "bond_A": 1.935, "bader_charge_e": 2.52}, "Mo": {"coordination": 4.1, "bond_A": 1.933, "bader_charge_e": 2.18}, "Zn": {"coordination": 4.5, "bond_A": 2.055, "bader_charge_e": 1.17}, "N": {"coordination": 4.2, "bond_A": 1.959, "bader_charge_e": -2.15}}, "moment_muB": 1.0}, "r²SCAN": {"a_A": 3.338, "c_A": 4.329}, "PBEsol": {"a_A": 3.341, "c_A": 4.315}, "LDA": {"a_A": 3.314, "c_A": 4.271}, "gap_eV": {"r²SCAN+rVV10": 0.0, "r²SCAN": 0.0, "PBEsol": 0.0, "LDA": 0.0, "HSE06": 0.39}, "last_filled_and_first_empty_levels'_shifts_from_the_wurtzite_phase_eV": {"HSE06": [-0.01, -0.25]}}, "rock salt": {"search": "PET-MAD relaxed 51 starts, of which 51 kept this phase, and r²SCAN+rVV10 refined 2.", "r²SCAN+rVV10": {"a_A": 4.146, "volume_per_cation_site_A3": 17.82, "by_element": {"Al": {"coordination": 5.7, "bond_A": 2.034, "bader_charge_e": 2.53}, "Zn": {"coordination": 5.8, "bond_A": 2.145, "bader_charge_e": 1.21}, "Mo": {"coordination": 4.9, "bond_A": 1.974, "bader_charge_e": 2.35}, "N": {"coordination": 5.6, "bond_A": 2.051, "bader_charge_e": -2.19}}}, "r²SCAN": {"a_A": 4.153}, "PBEsol": {"a_A": 4.15}, "LDA": {"a_A": 4.113}, "gap_eV": {"r²SCAN+rVV10": 0.81, "r²SCAN": 0.85, "PBEsol": 0.63, "LDA": 0.57, "HSE06": 1.54}, "last_filled_and_first_empty_levels'_shifts_from_the_wurtzite_phase_eV": {"HSE06": [-0.64, 0.28]}}, "zinc blende": {"search": "PET-MAD relaxed 51 starts, of which 51 kept this phase, and r²SCAN+rVV10 refined 2.", "r²SCAN+rVV10": {"a_A": 4.449, "volume_per_cation_site_A3": 22.02, "by_element": {"Al": {"coordination": 3.9, "bond_A": 1.888, "bader_charge_e": 2.49}, "Zn": {"coordination": 3.7, "bond_A": 2.007, "bader_charge_e": 1.09}, "Mo": {"coordination": 4.0, "bond_A": 1.866, "bader_charge_e": 2.26}, "N": {"coordination": 3.8, "bond_A": 1.909, "bader_charge_e": -2.12}}}, "r²SCAN": {"a_A": 4.457}, "PBEsol": {"a_A": 4.455}, "LDA": {"a_A": 4.416}, "gap_eV": {"r²SCAN+rVV10": 0.65, "r²SCAN": 0.68, "PBEsol": 0.52, "LDA": 0.48, "HSE06": 1.42}, "last_filled_and_first_empty_levels'_shifts_from_the_wurtzite_phase_eV": {"HSE06": [-0.37, 0.42]}}}, "r²SCAN+rVV10_structure_of_the_wurtzite_phase": {"cell_A": [[9.508, 0.0, 0.0], [0.0, 10.979, 0.0], [0.0, 0.0, 10.148]], "fractional_positions": {"Al": "0.0057 0.0036 0.0034; 0.1594 0.2507 0.9964; 0.9926 0.1617 0.2516; 0.9991 0.0007 0.4988; 0.1624 0.2455 0.4945; 0.9920 0.1624 0.7521; 0.1582 0.4195 0.7562; 0.0014 0.6789 0.2576; 0.1643 0.9173 0.2547; 0.9923 0.5041 0.5013; 0.0008 0.6702 0.7496; 0.1540 0.9115 0.7525; 0.3366 0.1629 0.2579; 0.5077 0.4145 0.2530; 0.5052 0.2494 0.4842; 0.3248 0.5043 0.9976; 0.5021 0.7366 0.0034; 0.4954 0.9125 0.2547; 0.5043 0.7493 0.5008; 0.5082 0.9133 0.7414; 0.8361 0.2535 0.0027; 0.6698 0.1702 0.2524; 0.6699 0.9975 0.4964; 0.8337 0.2512 0.4991; 0.6789 0.1605 0.7448; 0.8379 0.4149 0.7495; 0.6742 0.5049 0.0005; 0.8429 0.9120 0.2540; 0.6704 0.5035 0.4916; 0.8333 0.7482 0.4966; 0.6689 0.6759 0.7490; 0.8359 0.9137 0.7392", "Mo": "0.1648 0.4154 0.2496; 0.3306 0.1647 0.7421; 0.5025 0.4164 0.7486; 0.6678 0.9975 0.9981", "Zn": "0.9944 0.5025 0.9912; 0.1613 0.7488 0.0040; 0.1665 0.7525 0.4987; 0.3252 0.9838 0.0124; 0.5014 0.2496 0.0109; 0.3338 0.9935 0.4856; 0.3340 0.6865 0.2560; 0.3451 0.5079 0.4910; 0.3306 0.6866 0.7565; 0.8236 0.4154 0.2548; 0.8350 0.7349 0.0095; 0.6648 0.6689 0.2534", "N": "0.9987 0.0030 0.1884; 0.1640 0.2448 0.1882; 0.9968 0.1688 0.4396; 0.1559 0.4115 0.4350; 0.9961 0.0035 0.6885; 0.1597 0.2477 0.6878; 0.9976 0.1695 0.9389; 0.1748 0.4084 0.9380; 0.0158 0.5036 0.1979; 0.1570 0.7589 0.1989; 0.9885 0.6596 0.4397; 0.1547 0.9280 0.4360; 0.0009 0.4975 0.6893; 0.1561 0.7560 0.6949; 0.9977 0.6651 0.9281; 0.1566 0.9273 0.9317; 0.3347 0.0030 0.2041; 0.4996 0.2462 0.2035; 0.3330 0.1803 0.4449; 0.5153 0.4109 0.4395; 0.3344 0.0022 0.7031; 0.5092 0.2425 0.6880; 0.3247 0.1729 0.9199; 0.4974 0.4219 0.9297; 0.3320 0.4805 0.1866; 0.5038 0.7638 0.1796; 0.3440 0.6733 0.4476; 0.5142 0.9141 0.4383; 0.3370 0.4773 0.6961; 0.5106 0.7569 0.6874; 0.3413 0.6604 0.9483; 0.5137 0.9145 0.9318; 0.6692 0.0019 0.1851; 0.8334 0.2398 0.1860; 0.6705 0.1639 0.4402; 0.8330 0.4146 0.4552; 0.6694 0.0008 0.6875; 0.8340 0.2491 0.6894; 0.6718 0.1613 0.9342; 0.8193 0.4077 0.9326; 0.6561 0.4944 0.1796; 0.8410 0.7556 0.1999; 0.6683 0.6658 0.4551; 0.8344 0.9190 0.4412; 0.6652 0.5009 0.6902; 0.8342 0.7518 0.6876; 0.6594 0.6607 0.9313; 0.8312 0.9331 0.9332"}}, "notes_on_the_results": {"doubts": ["In the wurtzite phase our DFT code warned of no_initial_moments.", "In r²SCAN+rVV10 the wurtzite phase has almost no gap, for which these k-points are few.", "The search for electronic states lowered the layered phase by 0.14 eV a cell in r²SCAN+rVV10, 0.14 eV a cell in r²SCAN, 0.04 eV a cell in PBEsol and 0.48 eV a cell in HSE06. The lower energy is used, but the atoms weren't relaxed again in that state.", "In the layered phase our DFT code warned of changed_order and lower_state_not_reached.", "In r²SCAN+rVV10 the layered phase has almost no gap, for which these k-points are few."]}, "run_times": ["one phase's search with PET-MAD, and its r²SCAN+rVV10 relaxations in our DFT code, 6 runs (96 atoms): 102 to 257 s each on 8 vCPUs (AMD EPYC, AMD EPYC 9755).", "one route's r²SCAN+rVV10 relaxations and elastic bands in our DFT code, with starts and steps from PET-MAD (96 atoms): 1,068 s on 8 vCPUs (AMD EPYC 9755).", "r²SCAN+rVV10 single points in our DFT code, with a search for lower electronic states and Bader charges (96 atoms): 1,749 s on 8 vCPUs (AMD EPYC 9755).", "the phases, bands and saddle relaxed again in r²SCAN, in our DFT code, with steps from PET-MAD (96 atoms): 740 s on 8 vCPUs (AMD EPYC 9755).", "r²SCAN single points in our DFT code, with a search for lower electronic states (96 atoms): 2,007 s on 8 vCPUs (AMD EPYC 9755).", "the phases, bands and saddle relaxed again in PBEsol, in our DFT code, with steps from PET-MAD (96 atoms): 566 s on 8 vCPUs (AMD EPYC 9755).", "PBEsol single points in our DFT code, with a search for lower electronic states (96 atoms): 989 s on 8 vCPUs (AMD EPYC 9755).", "the phases, bands and saddle relaxed again in LDA, in our DFT code, with steps from PET-MAD (96 atoms): 528 s on 8 vCPUs (AMD EPYC 9755).", "LDA single points in our DFT code, with a search for lower electronic states (96 atoms): 890 s on 8 vCPUs (AMD EPYC 9755).", "HSE06 single points in our DFT code, with a search for lower electronic states (96 atoms): 304 s on one H100."]}